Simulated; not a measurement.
{"formula": "PaSe4Br6", "space_group": "P-1", "property": "refractive index and optical absorption", "method": {"name": "r²SCAN+rVV10 by independent particles, moved to HSE06's gap, without excitons, local fields, phonons or spin–orbit coupling", "program": "dft", "known_error": "We have no test on magnets, and in our tests on 54 other crystals with direct gaps over 1.2 eV, it missed the refractive index measured below the gap by 3% on average."}, "notes": ["Spin–orbit coupling, which is left out, narrows the band gap by an estimated 0.11 eV, and may move the onsets by as much.", "The onsets rest on HSE06's gap, which is too narrow in such crystals, and leave out excitons, which lower a real edge and so take back much of that error, or reverse it. In our two tests, that gap lay 0.3 and 0.4 eV above the measured edge of absorption.", "The remaining notes are on the crystal's structure and ground state.", "Few compounds of Pa have been made, so a missing competing phase is likelier than usual.", "With spin–orbit coupling a gap in r²SCAN+rVV10 is usually too narrow, so it needn't be nearer the real one than the gap without.", "r²SCAN+rVV10 can choose the wrong magnetic order, or give one to a crystal that really has none."], "caution": "Some of these results are doubtful; see the notes after them.", "values": {"refractive_index_at_long_wavelengths": 2.32, "electronic_permittivity": 5.44, "refractive_index_at_589_nm": 2.42, "refractive_index_at_589_nm_by_polarisation": {"at 43° from c": 1.93, "at 32° from b": 2.65, "at 39° from a": 2.68}, "birefringence_at_long_wavelengths": 0.511, "birefringence_at_589_nm": 0.748, "abbe_number": null, "onset_of_direct_absorption_at_1_per_μm_eV": 1.22, "onset_above_band_gap_eV": 0.06, "onset_of_direct_absorption_at_10_per_μm_eV": 1.27, "direct_absorption_at_589_nm_per_μm": 0.22, "efficiency_of_an_ideal_solar_cell_0.5_μm_thick_by_direct_absorption_percent": 19.8}, "structure": {"cell": {"a": 6.589, "b": 6.775, "c": 8.453, "alpha": 93.03, "beta": 98.37, "gamma": 97.91}, "sites": [["Pa", "1a", 0, 0, 0], ["Se", "2i", 0.3076, 0.5291, 0.3567], ["Se", "2i", 0.3741, 0.2776, 0.5301], ["Br", "2i", 0.0823, 0.8284, 0.718], ["Br", "2i", 0.1966, 0.3484, 0.9287], ["Br", "2i", 0.3602, 0.9178, 0.1639]], "relaxed_in": "r²SCAN+rVV10", "starting_structure": "a guess, made by putting other elements into another crystal's structure, and relaxing or resizing it with learned potentials"}, "ground_state": {"method": "r²SCAN+rVV10", "program": "dft", "energy_above_hull_meV_per_atom": 10, "magnetic_order": "antiferromagnetic"}, "notes_on_the_results": {"notes": ["Every transition is moved up by 0.67 eV, which makes the least direct gap 1.22 eV, as in HSE06. The band gap in HSE06 is 1.17 eV, and without phonons nothing is absorbed between the two.", "The transition across r²SCAN+rVV10's least direct gap is forbidden or nearly so: its Kane energy 2|p|²/m is under 0.01 eV. The first transition at that point whose mean Kane energy is 1 eV or more lies 3.02 eV higher. But absorption is strong just above that gap, so the transition across the least direct gap doesn't describe the edge.", "Up to 8 eV, the mean ε₂, smoothed by 0.1 eV, has peaks of 1.6 at 1.3 eV, 4.3 at 2.7 eV, 6.5 at 4.4 eV and 6.1 at 6.0 eV.", "Light of 589 nm lies above the direct gap, so the index there is the real part of a complex one, which we haven't tested and which can change fast with the wavelength. The mean index rises by 0.6865 from 656 to 486 nm, for an Abbe number of 2.1, which doesn't count, since the crystal absorbs at or near those wavelengths.", "The mean indices, the absorption, its onsets and the efficiency are from n and k averaged over the three principal polarisations, whose permittivities are the eigenvalues of the complex tensor. The electronic permittivity is the mean of those eigenvalues in the static limit, and so needn't be the mean index squared. At 589 nm the three polarisations have indices of 1.93, 2.65 and 2.68, and coefficients 4πk/λ of 0.33, 0.13 and 0.19 per μm. Where the polarisations differ much, a real film or powder can be far from their mean, depending on its grains' size and orientation.", "Sunlight (AM1.5G) offers 41.6 mA/cm² above the band gap of 1.17 eV, of which a film 500 nm thick on a mirror, with no reflection at its front, absorbs 25.1 by direct transitions. With only the radiative loss of a perfect absorber with that gap, a film's efficiency would be 19.8%. That is as uncertain as the absorption near the edge.", "The shift exceeds the gap that it corrects, so the strength of the absorption near the edge is uncertain. Where that absorption is strong, the index is uncertain too, even at long wavelengths. In a magnet one shift for all transitions is crude, and those within an ion's own shell, which colour many such crystals, are missing. Local fields, which are strong in a molecule or a molecular ion, would lower the index most along its bonds, and can halve the birefringence. If p, d or f levels of Pa form a band edge, spin–orbit coupling mixes them, which can brighten a weak or forbidden transition, though not one that parity forbids. r²SCAN+rVV10 misplaces the f levels of Pa, so the transitions from or to them are unreliable.", "The remaining notes are on the crystal's structure and ground state.", "The crystal's relaxation moved far from the starting structure.", "Each spin is spread over several atoms or lies between them. The spin density's absolute value adds up to 1.07 μB per formula unit, and the moments within atomic spheres, without their signs, to 0.54. The state that counts as parallel spins has a net moment of 1.00 μB per formula unit.", "In r²SCAN+rVV10, a gap as narrow as this crystal's is often half the real one, or less."]}, "run_times": {"this_property": ["HSE06 single point with band energies (22 atoms, 12 k-points, bands at 5 k-points, spin-polarised): 12 min on 32 vCPUs (Intel Xeon).", "r²SCAN+rVV10 single point with independent-particle optics, 2 runs (22 atoms, 63 k-points, spin-polarised): 60 s (1 k-point for the optics, 60 empty bands) and 79 min (150 empty bands, k·p interpolation between the k-points) on 16 vCPUs (Intel Xeon).", "Together these used 28 vCPU-hours."]}}